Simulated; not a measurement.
{"formula": "Sr9Cu2Zn4O14", "space_group": "C2/m", "property": "lattice thermal conductivity", "of": {"temperature_K": 300}, "method": {"name": "the phonons' Boltzmann equation with three-phonon, four-phonon and isotope scattering, and wave-like tunnelling between branches, on forces from r²SCAN", "program": "The DFT code, phono3py 4.13 and FourPhonon 1.3, with our own scripts for the force constants", "known_error": "In our test of r²SCAN near 300 K on 44 crystals that are bonded in three dimensions, it lay typically 13% above single crystals' measured values and 50% above polycrystals', and one in ten was off by a factor of 2."}, "notes": ["The conductivity is a mean over directions, for the perfect lattice as it is at 0 K, whether or not that survives to this temperature.", "The force constants were fitted to the forces in 70 randomly displaced supercells, with Born charges found by perturbation theory with r²SCAN.", "The strongest bonds set the cubic forces' share, which says little of a loosely held atom.", "The carriers' medians are weighted by the heat that each mode carries, and that of the free path needn't be the product of the other two. These medians follow whichever modes still carry the heat, so more scattering can raise them.", "Branches are counted from the lowest at each wavevector.", "The phonons' mesh has 198 wavevectors, and a listed mode's share of the heat is that of all its equivalent wavevectors together. The modes nearest Γ also stand for the longer waves that the mesh misses, so their shares, and those of the lowest frequencies, depend on the mesh.", "Tunnelling between branches is in the conductivity, and is left out of the shares of the heat and of the medians.", "An element's sites are numbered in the order in which the structure lists them.", "Wavevectors q are in the reciprocal axes of the conventional cell.", "The remaining notes are on the crystal's structure and ground state.", "r²SCAN binds monovalent Cu in oxides too weakly against divalent Cu and the metal, by about 0.1 eV for each Cu atom in our test against measurement. So it makes Cu₂O unstable against CuO and Cu, though the real one is stable.", "r²SCAN puts Cu's and Ag's filled d levels too high, so such a compound's gap is typically 0.8 to 1.5 eV too narrow, and can close."], "values": {"conductivity_W_per_m_K": 3.3, "conductivity_by_axis_W_per_m_K": {"a": 3.0, "b": 4.5, "c": 2.5}, "isotopically_pure_conductivity_W_per_m_K": 3.4, "conductivity_in_100_nm_grains_W_per_m_K": 2.4, "conductivity_by_axis_within_one_100_nm_grain_W_per_m_K": {"a": 2.0, "b": 3.4, "c": 1.9}, "frequency_below_which_heat_is_carried_in_100_nm_grains_cm-1": {"50%": 61, "90%": 159}, "percent_of_heat_by_the_lowest_three_branches_in_100_nm_grains": 51, "lattice_thermal_diffusivity_mm2_per_s": 1.4, "isochoric_heat_capacity_MJ_per_m3_K": 2.31, "heat_carriers": {"median_free_path_nm": 36, "median_speed_km_per_s": 2.5, "median_lifetime_ps": 14, "percent_of_heat_capacity_that_carries_half_the_heat": 0.57}, "frequency_below_which_heat_is_carried_cm-1": {"50%": 52, "90%": 134}, "percent_of_heat_by_frequency_cm-1": {"0 to 20": 7, "20 to 40": 30, "40 to 60": 27, "60 to 80": 12, "80 to 100": 8, "100 to 120": 5, "120 to 140": 3, "140 to 160": 2, "160 to 180": 2, "over 180": 5}, "percent_of_heat_by_branch": {"1": 26, "2": 20, "3": 18, "4": 5, "5": 5, "6": 2, "7 to 87": 24}, "modes_that_carry_the_most_heat": [{"branch": 3, "at": "q = (1/3, 1/11, 0)", "equivalent_wavevectors": 4, "frequency_cm-1": 52, "speed_km_per_s": 5.0, "lifetime_ps": 16, "percent_of_heat": 4.1}, {"branch": 2, "at": "q = (1/3, 0, 0)", "equivalent_wavevectors": 2, "frequency_cm-1": 15, "speed_km_per_s": 2.9, "lifetime_ps": 140, "percent_of_heat": 3.7}, {"branch": 1, "at": "q = (0, 1/11, 0)", "equivalent_wavevectors": 2, "frequency_cm-1": 23, "speed_km_per_s": 2.8, "lifetime_ps": 67, "percent_of_heat": 3.5}, {"branch": 3, "at": "q = (0, 1/11, 0)", "equivalent_wavevectors": 2, "frequency_cm-1": 45, "speed_km_per_s": 5.1, "lifetime_ps": 20, "percent_of_heat": 3.4}, {"branch": 1, "at": "q = (1/3, 0, 0)", "equivalent_wavevectors": 2, "frequency_cm-1": 13, "speed_km_per_s": 2.6, "lifetime_ps": 160, "percent_of_heat": 3.3}, {"branch": 3, "at": "q = (1/3, 0, 0)", "equivalent_wavevectors": 2, "frequency_cm-1": 29, "speed_km_per_s": 5.7, "lifetime_ps": 31, "percent_of_heat": 3.1}, {"branch": 1, "at": "q = (0, 1/11, 1/3)", "equivalent_wavevectors": 4, "frequency_cm-1": 34, "speed_km_per_s": 2.4, "lifetime_ps": 34, "percent_of_heat": 2.2}, {"branch": 1, "at": "q = (1/3, 1/11, −1/3)", "equivalent_wavevectors": 4, "frequency_cm-1": 36, "speed_km_per_s": 2.4, "lifetime_ps": 33, "percent_of_heat": 2.1}], "heat_capacity_weighted_anharmonic_linewidth_percent_of_frequency": 2.7, "cubic_forces_at_classical_thermal_displacements_percent_of_harmonic": 20, "four_phonon_percent_of_heat_carrying_phonons_scattering": 6, "tunnelling_percent_of_conductivity": 14}, "structure": {"cell": {"a": 22.109, "b": 3.614, "c": 11.298, "beta": 98.62}, "sites": [["Sr", "2a", 0, 0, 0], ["Sr", "4i", 0.0096, 0, 0.3087], ["Sr", "4i", 0.1866, 0, 0.3977], ["Sr", "4i", 0.1862, 0, 0.7251], ["Sr", "4i", 0.1934, 0, 0.0703], ["Cu", "4i", 0.3933, 0, 0.1238], ["Zn", "4i", 0.3899, 0, 0.7972], ["Zn", "4i", 0.3975, 0, 0.4616], ["O", "4i", 0.0811, 0, 0.5906], ["O", "4i", 0.0936, 0, 0.1437], ["O", "4i", 0.2974, 0, 0.7689], ["O", "4i", 0.3033, 0, 0.4297], ["O", "4i", 0.3095, 0, 0.0986], ["O", "4i", 0.4114, 0, 0.6355], ["O", "4i", 0.4748, 0, 0.1497]], "relaxed_in": "r²SCAN", "starting_structure": "a measured one from the Crystallography Open Database"}, "ground_state": {"method": "r²SCAN", "program": "dft", "energy_above_hull_meV_per_atom": 2, "magnetic_order": "none"}, "notes_on_the_results": {"notes": ["The conductivity would be 6% higher without four-phonon scattering, and 1% lower in the relaxation-time approximation.", "Our own correction for the longest sound waves, which phono3py's mesh samples poorly, gives 12% of the conductivity.", "The grains' walls are taken to scatter every phonon. The conductivity in grains includes 0.46 W/(m K) of tunnelling, which was calculated again with the walls' scattering added to the modes' widths. The values by axis within one grain include tunnelling.", "Tunnelling isn't calculated again for the mean values without four-phonon scattering and with one isotope of each element, but is held at 0.46 W/(m K).", "By the fitted force constants, the lowest optical mode at Γ is 67 cm⁻¹, moving the atoms mostly along c, with 85% of its kinetic energy on Sr (38% on Sr2 and 25% on Sr1) and 10% on O; and the lowest mode of the waves that double the cell, at the zone-boundary point q = (1, 0, 0), is 34 cm⁻¹, moving the atoms mostly along b, with 61% of its kinetic energy on Sr (20% on Sr3 and 19% on Sr4), 20% on Zn (12% on Zn2) and 16% on O. Under 40 cm⁻¹ the fit can be off by tens of cm⁻¹, and can hide a weak instability. A mode can be low because its atoms are heavy, so these shares needn't show which atom is held most loosely.", "A separate calculation of its harmonic spectrum, by frozen waves, found no imaginary mode at its own wavevectors."]}, "run_times": {"this_property": ["Drawing of randomly displaced supercells: 2 s on 4 vCPUs (AMD EPYC).", "r²SCAN single point, 72 runs: from 12 s (145 atoms, 1 k-point) to 69 s (145 atoms, 2×2×2 k-mesh) on 16 vCPUs, summing to 29 min.", "r²SCAN single point, 2 runs (87 atoms, 2 k-points): 33 to 35 s each on 4 vCPUs (AMD EPYC).", "r²SCAN DFPT permittivity and Born charges with their ground state (29 atoms, 40 k-points, further k-points of its own for the field's response): 59 s on 16 vCPUs (AMD EPYC).", "phono3py and FourPhonon, phonon Boltzmann transport with three-phonon scattering and randomly sampled four-phonon processes, after a fit of force constants to given forces (29 atoms, 198 three-phonon q-points): 10 min on 16 vCPUs (Intel Xeon).", "Together these used 11 vCPU-hours."]}}